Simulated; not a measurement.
{"formula": "Ag2WO4", "space_group": "Pnnm", "property": "elastic stiffness", "method": {"name": "r²SCAN, from the stresses under small strains with the atoms relaxed, at 0 K", "program": "dft", "known_error": "In our tests of r²SCAN on semiconductors and insulators without moments, the bulk modulus was typically 6% from the measured one (167 crystals), and the shear modulus 4%, mostly too high (57)."}, "notes": ["The values leave out spin–orbit coupling.", "The remaining notes are on the crystal's structure and ground state.", "r²SCAN puts Cu's and Ag's filled d levels too high, so such a compound's gap is typically 0.8 to 1.5 eV too narrow, and can close."], "caution": "Some of these results are doubtful; see the notes after them.", "structure": {"cell": {"a": 6.169, "b": 10.135, "c": 12.126}, "sites": [["Ag", "2a", 0, 0, 0], ["Ag", "2c", 0, 0.5, 0], ["Ag", "4e", 0, 0, 0.2818], ["Ag", "8h", 0.0118, 0.2456, 0.1489], ["W", "4f", 0, 0.5, 0.3558], ["W", "4g", 0.4858, 0.7262, 0], ["O", "4g", 0.296, 0.3896, 0], ["O", "4g", 0.3391, 0.916, 0], ["O", "8h", 0.1655, 0.6535, 0.3896], ["O", "8h", 0.1857, 0.4227, 0.2637], ["O", "8h", 0.1822, 0.1748, 0.3867]], "relaxed_in": "r²SCAN", "starting_structure": "a calculated one from the Materials Cloud three-dimensional crystals database, as copied in the data set Massive Atomic Diversity"}, "values": {"bulk_modulus_GPa": null, "shear_modulus_GPa": null, "young_modulus_GPa": null, "poisson_ratio": null, "elastically_stable": null, "elastic_constants_GPa": null, "density_g_per_cm3": 8.12}, "measured": ["Measured on Ag2WO4 (high-temperature, Pnn2): density 7.88 g/cm³."], "ground_state": {"method": "r²SCAN", "program": "dft", "energy_above_hull_meV_per_atom": 0, "magnetic_order": "none"}, "notes_on_the_results": {"notes": ["A strain of about 1% moves atoms by up to 0.35 Å, too far for the stresses to be taken as linear in it, so there are no reliable elastic constants. The crystal is very soft along that motion, or unstable. Atoms of the site Ag3, counting that element's sites in the structure's order, move furthest, one of them roughly along [02−1], under the strain ε₂ = +1%, ε₅ = −1.5% (x along a and y in the plane of a and b).", "A linear fit to the stresses all the same gives, in GPa, C₁₁ = 217, C₁₂ = 91.7, C₁₃ = 78.5, C₂₂ = 101, C₂₃ = 53.4, C₃₃ = 58.7, C₄₄ = 1.4, C₅₅ = −2.0, C₆₆ = 17.9 (atoms relaxed under strains of about 1%, x along a and y in the plane of a and b). By those the crystal would be mechanically unstable, but such a fit can't show that it is. These numbers may be far off, and don't count as results."]}, "run_times": {"this_property": ["r²SCAN relaxation in a fixed cell for the elastic constants, 6 runs (56 atoms, 45 k-points): from 1.9 min (6 steps) to 4.0 min (7 steps) on 16 vCPUs (Intel Xeon), summing to 15 min."]}}